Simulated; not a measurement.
{"step": "NH* → H* + N*", "face": "Ir(211)", "about": "Part of a network of reactions for the thermal atomic layer deposition of Ir on itself. The slab was cut from the crystal at rev-vdW-DF2's lattice (a = 3.859 Å), and is 8.5 Å thick, with its lowest 50% of atoms held. It has (111) terraces three atoms wide, between (100) steps. In rev-vdW-DF2's tests of this slab with Cl, CO and an adatom, a finer k-mesh than the energies' moved an energy of adsorption by up to 0.008 eV (0.4%), a wider cell (where the site was the same) by 0.009 eV (0.5%), and more held layers by 0.02 eV (1.2%), where the percentages are of those energies' mean size.", "method": "Plane-wave PAW DFT in our DFT code. rev-vdW-DF2 made the structures and vibrations, from starts that learned potentials proposed, and r²SCAN+rVV10, optB88-vdW and RPBE are single points on those structures. optB88-vdW is close kin to rev-vdW-DF2, so their agreement shows little, and RPBE has no dispersion, so it binds large fragments too weakly. A star marks what is adsorbed. Each fragment is alone in its cell on a clean face, where a film that grows is crowded and rough. Energies are electronic, with no zero-point energy unless they say so. The slab is Ir72, with its lowest 36 atoms held, in a cell of 1.09 nm² by 25 Å, with a dipole correction. Its k-mesh is 2×2 shifted for structures and 3×3 shifted for energies, which are extrapolated from a Gaussian smearing of 0.2 eV. Each energy had a search for lower electronic states. rev-vdW-DF2's also tested for a magnet, and the other methods have spin only where it found one. Wavenumbers are with the slab held still, so by the reduced mass the stretch of a bond to one of its atoms is too low, by up to about half where that atom is much the lighter. Reactants and products are each at their lowest found, and apart, from runs that aren't among those timed here. Atoms count as bonded within 1.22 times the sum of their covalent radii plus 0.1 Å, and hollows of different stacking aren't told apart.", "search": "The learned potential PET-MAD began 18 scans and 40 guesses with the bonds half made, and refined the lowest, which it also tried at 24 other places. Another learned potential climbed from 32 copies of the lowest tops. DFT tried 4 of the lowest paths, and a lower one may exist. Moves between sites and conformers are taken to be faster than the step. One calculator jumped between all these structures, which is the likely cause of any warning on its trajectory's energy.", "known_errors": ["Against 15 barriers of small molecules on Ru, Rh, Ir and NiAl, derived from measurements (three are those of functionals that match molecular beams, one of them RPBE), the mean absolute error was 0.41 eV (46% of the mean size) in rev-vdW-DF2, 0.50 (55%) in r²SCAN+rVV10, 0.35 (39%) in optB88-vdW and 0.16 (18%) in RPBE. On average rev-vdW-DF2 put the 7 from the gas 0.56 eV (77%) too low, the 5 splittings on the surface 0.29 eV (31%) too low and the 3 recombinations 0.28 eV (22%) too high. In rev-vdW-DF2, 29 differences between them of over 0.2 eV (0.87 on average) were 58% off, and 86% had the right sign. So rev-vdW-DF2 missed our pass mark (0.2 eV and 25%, with differences under 50% off and 85% right in sign). RPBE met it. Trends between faces are barely tested. No measured case had a halogen, a precursor or a large ligand, or was on Mo or a silicide.", "A random 162 steps were searched again on PET-MAD alone, about three times as hard and from another seed. In rev-vdW-DF2 its top was over 0.1 eV lower (about 14% of a typical barrier) in 24, and that much higher in 11. Only 10 of the lower ones were converged saddles that lead to the products, and those were at most 0.5 eV lower.", "As a test of the program alone, VASP made r²SCAN+rVV10 single points on the same structures for 1099 steps of smaller fragments without spin. Its barriers differed from our DFT code's by a mean 0.004 eV (0.6% of their mean size), and by at most 0.03."], "outcome": "The top is a saddle that was converged on DFT's forces, with a negative curvature along its mode. DFT relaxations from its two sides gave the structures before and after it. Those could stop at 0.05 eV/Å, so either may be a shelf and no true minimum.", "top_above_the_reactants_eV": {"rev-vdW-DF2": 1.17, "r²SCAN+rVV10": 1.15, "optB88-vdW": 1.23, "RPBE": 1.27, "range": "0.12 eV, 10% of their mean size (0.08 eV without RPBE)"}, "reaction_energy_eV": {"rev-vdW-DF2": -0.14, "r²SCAN+rVV10": -0.24, "optB88-vdW": -0.11, "RPBE": -0.13, "range": "0.13 eV, 84% of their mean size (0.13 eV without RPBE)", "signs": "agree"}, "rates": {"about": "By transition-state theory, at kT/h over the highest in free energy of the top and the two sides, with no tunnelling, diffusion or count of equivalent paths. Where two fragments meet, a constant is per site, and is to be multiplied by both coverages. The adsorbate's atoms vibrate harmonically on a rigid slab, with imaginary modes and those under 50 cm⁻¹ raised to that, which understates the entropy of what is loosely bound.", "°C": [200, 300, 400], "forward": {"rev-vdW-DF2_zero_point_change_to_the_top_eV": -0.18, "rev-vdW-DF2_prefactor_over_the_top_at_300_°C_per_s": "5.5e+12", "log10_rate_constant_per_s": {"rev-vdW-DF2": [2.2, 4.1, 5.4], "r²SCAN+rVV10": [2.4, 4.2, 5.5], "optB88-vdW": [1.5, 3.5, 4.9], "RPBE": [1.0, 3.1, 4.6], "range": [1.4, 1.1, 0.9], "range_without_RPBE": [0.9, 0.7, 0.6]}}, "backward": {"rev-vdW-DF2_zero_point_change_to_the_top_eV": -0.07, "rev-vdW-DF2_prefactor_over_the_top_at_300_°C_per_s": "8.9e+12", "log10_rate_constant_per_s": {"rev-vdW-DF2": [-0.3, 2.1, 3.8], "r²SCAN+rVV10": [-1.2, 1.3, 3.1], "optB88-vdW": [-0.6, 1.8, 3.5], "RPBE": [-1.3, 1.3, 3.1], "range": [1.0, 0.8, 0.7], "range_without_RPBE": [0.9, 0.8, 0.7]}}}, "in_rev-vdW-DF2": {"apart": {"NH*": "N to 2 Ir", "H*": "H to 2 Ir", "N*": "N to 2 Ir"}, "along_the_path": {"before": {"eV_against_the_top_on_the_structures_mesh": -1.13, "parting_N1–H2_Å": 1.03, "bonded": "N to 2 Ir"}, "top": {"eV_against_the_top_on_the_structures_mesh": 0.0, "parting_N1–H2_Å": 1.41, "bonded": "N to 2 Ir; H to 1 Ir"}, "after": {"eV_against_the_top_on_the_structures_mesh": -0.81, "parting_N1–H2_Å": 2.57, "bonded": "N to 2 Ir; H to 2 Ir"}}, "at_the_top": {"bonds_to_the_slab_Å": {"N1–Ir(s)": [1.88, 1.91], "H2–Ir(s)": [1.85]}, "bader_charge_e": -0.58, "bader_charges_e": {"N1": -0.77, "H2": 0.19}, "work_function_eV": {"clean": 5.53, "with_it": 5.61}, "d_band_centre_of_the_bonded_atoms_when_clean_eV": -2.01, "largest_move_of_a_slab_atom_Å": 0.17, "wavenumbers_cm-1": "1325i 231 512 567 615 1004", "structure_Å": "N1 0.00 0.00 0.99; H2 0.37 1.18 0.31; Ir(s) 0.68 -1.52 0.11; Ir(s) -1.67 0.28 0.10; Ir(s) -0.06 2.01 -1.29"}}, "run_times": ["a search for a fragment's poses with the learned potential PET-MAD (74 atoms): 125 s on 16 vCPUs (AMD EPYC).", "a search for a step's saddles with the learned potential PET-MAD (74 atoms): 364 s on 16 vCPUs (AMD EPYC).", "rev-vdW-DF2 search for a saddle and its ends in our DFT code, with the learned potential PET-MAD choosing the steps, 2 runs (74 atoms): 551 to 1,729 s each on 16 vCPUs (Intel Xeon).", "rev-vdW-DF2 relaxation of a slab in our DFT code (72 atoms): 37 s on 16 vCPUs (AMD EPYC).", "rev-vdW-DF2 single point on a slab in our DFT code, with a search for lower electronic states, 3 runs (72 to 74 atoms): 23 to 584 s each on 16 vCPUs (AMD EPYC, Intel Xeon).", "r²SCAN+rVV10 single point on a slab in our DFT code, with a search for lower electronic states, 2 runs (72 to 74 atoms): 120 to 218 s each on 16 vCPUs (AMD EPYC, Intel Xeon).", "optB88-vdW single point on a slab in our DFT code, with a search for lower electronic states, 2 runs (72 to 74 atoms): 48 to 230 s each on 16 vCPUs (AMD EPYC, Intel Xeon).", "RPBE single point on a slab in our DFT code, with a search for lower electronic states, 2 runs (72 to 74 atoms): 37 to 106 s each on 16 vCPUs (AMD EPYC, Intel Xeon).", "searches for saddles and their ends with a learned potential, and not DFT (74 atoms): 23 s on one shared H100.", "rev-vdW-DF2 force constants of an adsorbate by finite differences in our DFT code (74 atoms): 200 s on 16 vCPUs (AMD EPYC)."]}